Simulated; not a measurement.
{"formula": "Fr5Pt3N3", "space_group": "P-62m", "property": "electric field gradients and quadrupole couplings", "method": {"name": "r²SCAN+rVV10", "program": "dft", "known_error": "In our tests on 74 crystals, 83 quadrupole couplings of various elements lay typically 10% from the measured ones, and within 25% four times in five, though small ones can be far off."}, "notes": ["The gradients are for atoms at rest. Vzz is the tensor's principal value of largest size. A coupling is the size of eQVzz/h, for the isotope's tabulated quadrupole moment Q (Stone, IAEA, INDC(NDS)-0833, 2021). A site's number counts its element's sites in the structure's order.", "Spin–orbit coupling is left out, which can move the gradients at and beside Pt. In our tests it moved some heavy elements' by next to nothing, and Bi's in Bi₂Se₃ by over half.", "We haven't compared a gradient at Fr1 and Fr2 with measurement, so the known error doesn't cover it.", "The remaining notes are on the crystal's structure and ground state.", "Nearly all the compounds of Fr from which the hull is built are copies of like elements' compounds, so a missing competing phase is likelier than usual."], "structure": {"cell": {"a": 10.167, "c": 3.762}, "sites": [["Fr", "2c", "1/3", "2/3", 0], ["Fr", "3f", 0.2609, 0, 0], ["Pt", "3g", 0.6328, 0, 0.5], ["N", "3f", 0.6323, 0, 0]], "relaxed_in": "r²SCAN+rVV10", "starting_structure": "a guess, made by putting other elements into another crystal's structure, with its cell estimated from like compounds, by learned potentials and a fit to DFT's volumes"}, "values": {"sites": {"Fr1": {"Vzz_1e21_V_per_m2": 24.8, "asymmetry": 0.0}, "Fr2": {"Vzz_1e21_V_per_m2": -37.0, "asymmetry": 0.17}, "Pt": {"Vzz_1e21_V_per_m2": null}, "N": {"Vzz_1e21_V_per_m2": -3.44, "asymmetry": 0.46, "Vzz_axis": "along c (towards a neighbouring Pt)", "isotope": "14N", "quadrupole_coupling_size_MHz": 1.7, "highest_NQR_line_MHz": 1.47}}}, "ground_state": {"method": "r²SCAN+rVV10", "program": "dft", "energy_above_hull_meV_per_atom": 0, "magnetic_order": "none"}, "notes_on_the_results": {"notes": ["In 10²¹ V/m², Vzz comes out as −55.5 (asymmetry 0.05) at Pt. That isn't given as a value, since it's what is left of large parts that cancel, on which our codes have disagreed.", "By Löwdin's projections, N's p orbital along the axis of Vzz holds 1.48 electrons, and the two across it 1.42 each on average. These counts move charge from anions to cations, so they compare only between sites with like neighbours, and to about 0.03 electron. In our tests an imbalance of under 0.2 electron followed the gradient poorly.", "At Fr1 and Fr2, a coarser mesh of k-points may change the gradient by up to a quarter, or by 0.04 × 10²¹ V/m² where it is small."]}, "run_times": {"this_property": ["r²SCAN+rVV10 single point with electric field gradients (11 atoms, 833 k-points): 36 s on 16 vCPUs (Intel Xeon).", "r²SCAN+rVV10 single point with electric field gradients (11 atoms, 325 k-points): 69 s on 4 vCPUs (Intel Xeon).", "r²SCAN+rVV10 single point (11 atoms, 325 k-points, spin-polarised): 62 s on 16 vCPUs (Intel Xeon).", "Together these used 31 vCPU-minutes."]}}